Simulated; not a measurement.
{"formula": "AlTiTaO6", "space_group": "P4_2nm", "property": "spin–orbit splittings at the band edges", "method": {"name": "r²SCAN with spin–orbit coupling", "program": "dft", "known_error": "In our tests on 11 semiconductors with no atom heavier than tellurium, r²SCAN's split-off energies were typically 5% under the measured ones (in Carrier and Wei, arXiv:cond-mat/0403409), while its gaps are usually too narrow, and its spin splittings have had only one test against measurement (Sakano et al., arXiv:1205.3005)."}, "notes": ["The bands, and so the gap, were made self-consistent with spin–orbit coupling, with no atom moved.", "The remaining notes are on the crystal's structure and ground state.", "The gap in r²SCAN is typically 20 to 30% too narrow, by our tests."], "values": {"r²SCAN_gap_without_the_coupling_eV": 2.48, "r²SCAN_gap_with_the_coupling_eV": 2.47, "valence_top_at": "Γ", "conduction_bottom_at": "Γ", "valence_spin_splitting_meV": 0, "valence_spin_splitting_coefficient_α_eV_Å": "under 0.05", "conduction_spin_splitting_meV": 0, "conduction_spin_splitting_coefficient_α_eV_Å": "under 0.05"}, "structure": {"cell": {"a": 4.575, "c": 8.867}, "sites": [["Al", "2a", 0, 0, 0], ["Ti", "2a", 0, 0, 0.3311], ["Ta", "2a", 0, 0, 0.6661], ["O", "4c", 0.1918, 0.1918, 0.1624], ["O", "4c", 0.1955, 0.1955, 0.8379], ["O", "4c", 0.2008, 0.2008, 0.4988]], "relaxed_in": "r²SCAN", "starting_structure": "a calculated one from the Materials Project"}, "ground_state": {"method": "r²SCAN", "program": "dft", "energy_above_hull_meV_per_atom": 25, "magnetic_order": "none"}, "notes_on_the_results": {"notes": ["Without the coupling, neither edge is a threefold level that lies clear of the other bands, so no split-off energy is given.", "Spins at the valence edge: the band's two branches lie within 1 meV of each other. Near Γ they have no splitting that is linear in k, or one with a coefficient under 0.05 eV Å.", "Spins at the conduction edge: the band's two branches lie within 1 meV of each other. Near Γ they have no splitting that is linear in k, or one with a coefficient under 0.05 eV Å. The fit gives about 0.011, which is too small to be resolved here."]}, "run_times": {"this_property": ["r²SCAN+SOC single point with band energies (18 atoms, 75 k-points, with a search for the band edges over many further k-points): 41 s on 16 vCPUs (AMD EPYC)."]}}